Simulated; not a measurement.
{"formula": "RhZnIn", "space_group": "Cmcm", "property": "orbital make-up of the electronic states", "method": {"name": "r²SCAN, with Löwdin's projections of the states", "program": "our DFT code", "known_error": "In our tests on 61 crystals, our DFT code and VASP agreed within 0.05 eV on a centre and 1 point on a share nine times in ten, but another choice of orbitals often changes a share by 10 to 60% of itself, and typically moves a centre by 0.1 eV, or by 0.3 for an early metal's d and 0.7 for a metal's p."}, "notes": ["Our DFT code projects the states on free atoms' orbitals, made orthogonal by Löwdin's method, and our own script averages over energy, so counts and shares are approximate.", "A shell's centre is the mean energy of the middle 80% of its filled states, over all its element's atoms, and its marks are the means around their 10% and 90% points. Its count includes its share of the bonds, so a formally empty shell has one too.", "In our tests against measurement (in arXiv:1505.05245 and arXiv:2007.11150), r²SCAN put the d states of Zn and Cd 1.6 to 3.2 eV too high.", "Energies are from the Fermi level, and states are counted down to −12 eV, or −17 for Zn 3d, In 5s and In 5p. A shell may have gaps between its marks, so its centre is a mean and needn't be a level. Weight in a distant band can pull a mark far out, and the centre too.", "Densities of states are of both spins, and are converged to about 5%, except beside narrow peaks and in dips. Those at the Fermi level are averaged over about 0.1 eV, so beside a steep edge they take in its tail.", "The rest of the states lies in shells that aren't named, such as most elements' outer s, or in no orbital, as between the atoms. Most metals' empty p shells aren't projected on, so their neighbours' counts and shares take in part of that weight.", "These states are calculated without spin–orbit coupling, which would split In 5p."], "structure": {"cell": {"a": 4.062, "b": 9.603, "c": 5.119}, "sites": [["Rh", "4c", 0, 0.4103, 0.25], ["Zn", "4a", 0, 0, 0], ["In", "4c", 0, 0.7048, 0.25]], "relaxed_in": "r²SCAN", "starting_structure": "a calculated one from the Alexandria database"}, "values": {"filled_shells": {"Rh 4d": {"electrons_per_atom": 8.6, "centre_eV": -2.31, "lower_mark_eV": -4.4, "upper_mark_eV": -0.9}, "Zn 3d": {"electrons_per_atom": 10.0, "centre_eV": -7.41, "lower_mark_eV": -7.8, "upper_mark_eV": -6.8}, "In 5s": {"electrons_per_atom": 1.2, "centre_eV": -5.93, "lower_mark_eV": -8.5, "upper_mark_eV": -2.7}, "In 5p": {"electrons_per_atom": 2.3, "centre_eV": -3.43, "lower_mark_eV": -7.4, "upper_mark_eV": -0.5}}, "states_at_the_fermi_level_per_eV_per_atom": 0.45, "mean_states_per_eV_per_atom_in_ranges_from_the_fermi_level": {"−1.5 to 0 eV": 0.65, "−0.3 to 0 eV": 0.46, "0 to 0.3 eV": 0.39, "0 to 1.5 eV": 0.31}, "shares_at_the_fermi_level_percent": {"Rh 4d": 41, "In 5p": 35, "In 5s": 5, "Zn 3d": 1, "the rest": 18}, "states_at_the_fermi_level_per_eV_per_atom_of_its_element": {"Rh 4d": 0.55, "Zn 3d": 0.014, "In 5s": 0.063, "In 5p": 0.46}}, "ground_state": {"method": "r²SCAN", "program": "our DFT code", "energy_above_hull_meV_per_atom": 39, "magnetic_order": "none"}, "notes_on_the_results": {"notes": ["Within 1.5 eV of the Fermi level the density of states, per eV and atom and averaged over about 0.1 eV, is highest (1.17) at the lower end of that range. Within 1.5 eV of the Fermi level it is lowest (0.20) at +1.35 eV."]}, "run_times": {"this_property": ["Our DFT code, r²SCAN single point with density of states (6 atoms, 700 k-points, 4,212-point k-mesh for the density of states): 18 s on 16 vCPUs (AMD EPYC)."]}}